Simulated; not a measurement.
{"formula": "ThBi2", "space_group": "P4/nmm", "property": "surface energy and work function", "of": {"face": "(1 0 0)", "termination": "half a plane of ThBi2, with ThBi2 at 2.26 Å beneath it as cut"}, "method": {"name": "r²SCAN+rVV10 on a slab", "program": "dft", "known_error": "In our r²SCAN tests, work functions were 0.2 eV too low on average and up to 0.7 (37 faces of 16 crystals), and five elements' mean surface energies within 21% of measurement; compounds' are untested."}, "notes": ["The surface stress is rough: in our test on one face of a metal, it went from 0.8 to 1.9 N/m with the mesh and the thickness.", "The cut leaves half of one plane on each side, and a face that ends in a whole plane can have very different values.", "The cut breaks 16.6 Th–Bi (3.29 to 3.45 Å) and 4.7 Bi–Bi (3.20 Å) bonds per nm², for the two new faces together.", "The slab is bare and stoichiometric. A learned potential (PET-OMat) chose its cut and starting positions, from which r²SCAN+rVV10 relaxed it. A reconstruction may have been missed, and no other thickness was tried.", "The values leave out spin–orbit coupling."], "caution": "The crystal's structure or ground state is in some doubt; see the notes after the results.", "structure": {"origin_choice": 2, "cell": {"a": 4.519, "c": 9.321}, "sites": [["Th", "2c", 0.25, 0.25, 0.2797], ["Bi", "2a", 0.75, 0.25, 0], ["Bi", "2c", 0.25, 0.25, 0.637]], "relaxed_in": "r²SCAN+rVV10", "starting_structure": "a measured one from the Crystallography Open Database", "slab": {"atoms": 48, "thickness_A": 18.1, "surface_cell": {"a": 9.04, "b": 9.32, "gamma": 90.0}}}, "values": {"surface_energy_J_per_m2": 1.14, "work_function_eV": 3.94, "tensile_surface_stress_averaged_over_directions_N_per_m": 1.0, "outer_atoms_move_out_from_slab_middle_A": {"Th": -0.43, "Bi": 0.0}}, "ground_state": {"method": "r²SCAN+rVV10", "program": "dft", "energy_above_hull_meV_per_atom": 0, "magnetic_order": "none"}, "notes_on_the_results": {"notes": ["Another cut of this face gives 1.13 J/m².", "The remaining notes are on the crystal's structure and ground state.", "Learned potentials relaxed some other structures of this formula and put them higher, and DFT didn't calculate them, so one may still be lower."]}, "run_times": {"this_property": ["The learned potential PET-OMat, first guess at the structure, which DFT may not use (6 atoms): 9 s on 4 vCPUs (Intel Xeon).", "The learned potential PET-OMat, screening and relaxations of candidate slabs, 3 runs (at most 112 atoms): from 31 s (1 face) to 3.6 min (12 faces) on 16 vCPUs (AMD EPYC), summing to 4.9 min.", "r²SCAN+rVV10 relaxation in a fixed cell (12 atoms, 64 k-points, cell with vacuum, 5 steps): 41 s on 4 vCPUs (Intel Xeon 6975P-C).", "r²SCAN+rVV10 relaxation in a fixed cell, 3 runs (cell with vacuum): from 27 s (24 atoms, 32 k-points, 5 steps) to 3.1 min (48 atoms, 16 k-points, 6 steps) on 16 vCPUs, summing to 4.3 min.", "r²SCAN+rVV10 single point, 3 runs: from 24 s (6 atoms, 1,008 k-points) to 53 s (6 atoms, 1,080 k-points) on 4 vCPUs (Intel Xeon), summing to 1.9 min.", "r²SCAN+rVV10 single point, 5 runs: from 26 s (12 atoms, 540 k-points) to 4.4 min (48 atoms, 36 k-points, cell with vacuum) on 16 vCPUs, summing to 6.8 min.", "Together these used 4.4 vCPU-hours.", "These runs were for 4 cuts of its faces together."]}}